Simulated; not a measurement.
{"formula": "PrNi3In6", "space_group": "Pmmn", "property": "orbital make-up of the electronic states", "method": {"name": "r²SCAN, with Löwdin's projections of the states", "program": "our DFT code", "known_error": "In our tests on 61 crystals, our DFT code and VASP agreed within 0.05 eV on a centre and 1 point on a share nine times in ten, but another choice of orbitals often changes a share by 10 to 60% of itself, and typically moves a centre by 0.1 eV, or by 0.3 for an early metal's d and 0.7 for a metal's p."}, "notes": ["Our DFT code projects the states on free atoms' orbitals, made orthogonal by Löwdin's method, and our own script averages over energy, so counts and shares are approximate.", "A shell's centre is the mean energy of the middle 80% of its filled states, over all its element's atoms, and its marks are the means around their 10% and 90% points. Its count includes its share of the bonds, so a formally empty shell has one too.", "Energies are from the Fermi level, and states are counted down to −12 eV, or −17 for Pr 5d, In 5s and In 5p. A shell may have gaps between its marks, so its centre is a mean and needn't be a level. Weight in a distant band can pull a mark far out, and the centre too.", "Densities of states are of both spins, and are converged to about 5%, except beside narrow peaks and in dips. Those at the Fermi level are averaged over about 0.1 eV, so beside a steep edge they take in its tail.", "The rest of the states lies in shells that aren't named, such as most elements' outer s, or in no orbital, as between the atoms. Most metals' empty p shells aren't projected on, so their neighbours' counts and shares take in part of that weight.", "The d shell of Pr is wide enough to take in part of the neighbours' states, so its weight in the filled states and at the Fermi level can be too high.", "These states are calculated without spin–orbit coupling, which would split In 5p.", "The remaining notes are on the crystal's structure and ground state.", "Pr is calculated as trivalent, with its 4f electrons held in the core, so their moment and levels are left out. Its PAW file is pslibrary's, regenerated with an added f projector that was set by agreement with VASP."], "structure": {"origin_choice": 2, "cell": {"a": 4.35, "b": 7.569, "c": 12.099}, "sites": [["Pr", "2a", 0.25, 0.25, 0.178], ["Ni", "2b", 0.25, 0.75, 0.0362], ["Ni", "4e", 0.25, 0.5755, 0.4341], ["In", "2a", 0.25, 0.25, 0.4891], ["In", "2b", 0.25, 0.75, 0.2498], ["In", "4e", 0.25, 0.0513, 0.9174], ["In", "4e", 0.25, 0.5449, 0.6603]], "relaxed_in": "r²SCAN", "starting_structure": "a calculated one from the Open Quantum Materials Database"}, "values": {"filled_shells": {"Pr 5d": {"electrons_per_atom": 2.3, "centre_eV": -2.23, "lower_mark_eV": -6.1, "upper_mark_eV": -0.3}, "Ni 3d": {"electrons_per_atom": 8.9, "centre_eV": -1.71, "lower_mark_eV": -2.8, "upper_mark_eV": -0.8}, "In 5s": {"electrons_per_atom": 1.1, "centre_eV": -5.75, "lower_mark_eV": -8.8, "upper_mark_eV": -2.2}, "In 5p": {"electrons_per_atom": 2.1, "centre_eV": -3.29, "lower_mark_eV": -7.5, "upper_mark_eV": -0.7}}, "states_at_the_fermi_level_per_eV_per_atom": 0.42, "mean_states_per_eV_per_atom_in_ranges_from_the_fermi_level": {"−1.5 to 0 eV": 0.93, "−0.3 to 0 eV": 0.48, "0 to 0.3 eV": 0.38, "0 to 1.5 eV": 0.31}, "shares_at_the_fermi_level_percent": {"Ni 3d": 36, "In 5p": 35, "Pr 5d": 17, "In 5s": 7, "the rest": 5}, "states_at_the_fermi_level_per_eV_per_atom_of_its_element": {"Pr 5d": 0.72, "Ni 3d": 0.5, "In 5s": 0.051, "In 5p": 0.24}}, "ground_state": {"method": "r²SCAN", "program": "our DFT code", "energy_above_hull_meV_per_atom": 9, "magnetic_order_without_4f_moments": "none"}, "notes_on_the_results": {"notes": ["Within 1.5 eV of the Fermi level the density of states, per eV and atom and averaged over about 0.1 eV, is highest (1.76) at the lower end of that range. Within 1.5 eV of the Fermi level it is lowest (0.19) at +0.70 eV."]}, "run_times": {"this_property": ["Our DFT code, r²SCAN single point with density of states (20 atoms, 120 k-points, 810-point k-mesh for the density of states): 90 s on 16 vCPUs (AMD EPYC)."]}}